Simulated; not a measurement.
{"formula": "TaCo3", "space_group": "Pm-3m", "property": "magnetocrystalline anisotropy and orbital moments", "method": {"name": "r²SCAN with spin–orbit coupling, by second variation with a local stand-in for r²SCAN's exchange–correlation kernel in the spins' response", "program": "dft", "known_error": "We haven't tested its orbital moments against measurements."}, "notes": ["Orbital moments are means over a site's atoms, within atomic spheres, in second variation, and positive where parallel to the atom's spin.", "The finest k-mesh has 864 points, with 40 empty bands and a smearing of 0.1 eV.", "The remaining notes are on the crystal's structure and ground state.", "A real form can lie above another if it is made at high pressure or temperature. DFT can also misrank two forms, as r²SCAN puts rutile above anatase, and hcp Co above bcc.", "r²SCAN puts the magnetic metals Cr, Fe and Co too low in energy beside many of their compounds, so one that has been made can seem unstable, most of all where that element is among its competing phases.", "r²SCAN can give a metal moments that are too large, or that the real one lacks, and can choose the wrong order."], "caution": "The crystal's structure or ground state is in some doubt; see the notes after the results.", "values": {"anisotropy_constant_MJ_per_m3": null, "spin_magnetisation_T": 0.45, "orbital_moments_μB": {"spins along a": {"Ta": -0.013, "Co": 0.036}}}, "structure": {"cell": {"a": 3.619}, "sites": [["Ta", "1a", 0, 0, 0], ["Co", "3c", 0, 0.5, 0.5]], "relaxed_in": "r²SCAN", "starting_structure": "a measured one from the Crystallography Open Database"}, "ground_state": {"method": "r²SCAN", "program": "dft", "energy_above_hull_meV_per_atom": 28, "magnetic_order": "ferromagnetic"}, "notes_on_the_results": {"notes": ["Spin–orbit coupling is added to the collinear state by second variation. In r²SCAN the spin moments within atomic spheres are Ta −0.29, Co 0.85 μB.", "The crystal and its order are cubic, so to second order in the coupling no direction is favoured. The fourth-order constant that is left isn't calculated. In a metal it is usually some hundredths of a MJ/m³, but can be much more where an atom has a large orbital moment.", "The remaining notes are on the crystal's structure and ground state.", "Another structure of this formula, a measured one (COD 1538487) in space group R-3m, lies 7 meV per atom below the crystal."]}, "run_times": {"this_property": ["r²SCAN single point with force-theorem magnetic anisotropy (4 atoms, 864 k-points, spin-polarised): 13 s on 4 vCPUs (AMD EPYC)."]}}